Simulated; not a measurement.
{"formula": "AgBSe2", "space_group": "C2/c", "property": "relaxed structure and formation energy", "method": {"name": "r²SCAN", "program": "dft", "known_error": "On compounds other than oxides and halides in our tests, it missed measured formation enthalpies by 0.06 eV per atom and volumes by 1.6% on average. Its competing phases and elements may have used any of our builds. Put on one zero, their energies agreed within 0.13 meV per atom in nine of ten, but about one magnetic run in fifty ended in another state."}, "notes": ["A learned potential took the relaxation's first steps, and DFT finished it. No distortion of lower symmetry was looked for, except any that an order of spins or orbitals brings, so the crystal may be unstable against one.", "The hull is built from a list of measured and predicted phases of these elements, in the same method. Most of those were relaxed by a learned potential and then loosely by DFT, which in a few left the potential's cell as it was.", "In our tests the cohesive energies of 22 transition metals missed by 0.4 eV per atom on average, and a compound carries its elements' errors in proportion.", "The formation energy is relative to fcc Ag, α-rhombohedral B and trigonal Se.", "r²SCAN puts Cu's and Ag's filled d levels too high, so such a compound's gap is typically 0.6 to 1.1 eV too narrow, and can close."], "structure": {"cell": {"a": 7.911, "b": 8.228, "c": 5.551, "beta": 122.29}, "sites": [["Ag", "4e", 0, 0.0558, 0.25], ["B", "4e", 0, 0.5088, 0.25], ["Se", "8f", 0.1677, 0.3724, 0.1419]], "relaxed_in": "r²SCAN", "before_relaxation": {"source": "a calculated one from the Alexandria database", "space_group": "C2/c", "cell": {"a": 7.874, "b": 8.322, "c": 5.587, "beta": 121.14}, "sites": [["Ag", "4e", 0, 0.0587, 0.25], ["B", "4e", 0, 0.5097, 0.25], ["Se", "8f", 0.1677, 0.3743, 0.1376]]}}, "values": {"formation_energy_eV_per_atom": -0.097, "energy_above_hull_meV_per_atom": 85, "cohesive_energy_eV_per_atom": 3.63, "band_gap_eV": 1.22, "gap_is_direct": false, "least_direct_gap_eV": 1.7, "density_g_per_cm3": 6.02, "volume_Å3_per_atom": 19.09, "magnetic_order": "none", "dimensions_of_bonding": 3, "is_polar": false, "nearest_neighbours_Å": {"B–Se": 2.06, "Ag–Se": 2.8}, "neighbours": {"Ag": "6 Se (2 at 2.80, 2 at 3.03 and 2 at 3.12 Å) and 2 Ag at 2.92 Å", "B": "4 Se (2 at 2.06 and 2 at 2.09 Å)", "Se": "2 B at 2.06 and 2.09 Å (84° apart) and 3 Ag (1 at 2.80, 1 at 3.03 and 1 at 3.12 Å)"}, "shortest_distances_of_other_pairs_Å": {"Ag–B": 3.45}, "lowest_mixture_of_other_formulas": [{"formula": "Ag8BSe6", "space_group": "Pmn2_1", "share_of_atoms": 0.469, "formation_energy_eV_per_atom": -0.145, "structure_is_by_analogy": true}, {"formula": "BSe2", "space_group": "P2_1/c", "share_of_atoms": 0.281, "formation_energy_eV_per_atom": -0.194, "structure_is_from": "the Materials Project"}, {"formula": "BSe", "space_group": "C2/m", "share_of_atoms": 0.25, "formation_energy_eV_per_atom": -0.238, "structure_is_from": "our own calculations"}], "energy_above_that_mixture_meV_per_atom": 85}, "notes_on_the_results": {"notes": ["Through its 6 Se, Ag shares edges with 4 Ag and 3 B, and corners with 4 Ag (Ag–Se–Ag 149°) and 6 B. Through its 4 Se, B shares edges with 3 Ag and 2 B, and corners with 6 Ag.", "Another structure of this formula, one built by analogy with a form of CuBSe₂, in space group I-42d, lies 32 meV per atom below the crystal. That structure has a formation energy of −0.129 eV per atom and 19.1 Å³ per atom, and is listed with 8 atoms in its primitive cell. On its own mesh of k-points, that structure's gap is 2.1 eV in r²SCAN.", "No moments survive from a start with parallel spins.", "The band gap is indirect, from a point near k = (0.06, 1, 0.03) to a point near k = (0.11, 0, −0.51). The least direct gap lies at Γ. Here k is in the reciprocal axes of the conventional cell."]}, "run_times": {"relaxation_and_ground_state": ["The learned potential PET-MAD, first guess at the structure, which DFT may not use (8 atoms): 11 s on 4 vCPUs (AMD EPYC).", "r²SCAN single point (8 atoms, 60 k-points, spin-polarised): 16 s on 4 vCPUs (Intel Xeon).", "r²SCAN relaxation (8 atoms, 60 k-points, 7 steps): 26 s on 4 vCPUs (Intel Xeon).", "r²SCAN relaxation (8 atoms, 252 k-points, 4 steps): 6 s on 16 vCPUs (AMD EPYC).", "r²SCAN single point with band energies, 3 runs (8 atoms, 60 k-points): from 12 s (bands at 28 k-points) to 27 s (bands at 130 k-points) on 4 vCPUs (Intel Xeon), summing to 53 s.", "Together these used 8.7 vCPU-minutes."]}}